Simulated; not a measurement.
{"formula": "RhGeF6", "space_group": "P-1", "property": "magnetic ground state among collinear orders", "method": {"name": "r²SCAN", "program": "dft", "known_error": "On insulators without a U in our tests, it told rightly whether a magnet has a net moment or is an antiferromagnet in 124 of 135, missed measured ordered moments by 0.4 μB on average, and gave an order to 9 of 22 that really have none. Its competing phases and elements may have used any of our builds. Put on one zero, their energies agreed within 0.13 meV per atom in nine of ten, but about one magnetic run in fifty ended in another state."}, "notes": ["The moments are spins alone, and a site's is that within a sphere whose radius is about 0.4 of its atom's shortest bond. That holds only a third to three quarters of a 4d or 5d ion's spin.", "A label such as F3 counts that element's sites, in the structure's order."], "caution": "Some of these results are doubtful; see the notes after them.", "values": {"magnetic_order": "ferromagnetic", "kind_of_order_is_decided_in_this_method": false, "net_moment_μB_per_formula_unit": 1.0, "magnetisation_T": 0.12, "site_moments_μB": {"Rh": 0.72, "F3": 0.03}, "list_of_orders": [{"order": "spins opposed in all of the Rh–Rh pairs at 4.87 Å, all at 5.04 Å and all at 5.26 Å", "energy_meV_per_magnetic_atom": -0.3}, {"order": "spins opposed in all of the Rh–Rh pairs at 4.87 Å, none at 5.04 Å and none at 5.26 Å", "energy_meV_per_magnetic_atom": -0.2}, {"order": "spins opposed in none of the Rh–Rh pairs at 4.87 Å, all at 5.04 Å and all at 5.26 Å", "energy_meV_per_magnetic_atom": 0.0}, {"order": "parallel spins", "energy_meV_per_magnetic_atom": 0}]}, "structure": {"cell": {"a": 4.865, "b": 5.064, "c": 5.261, "alpha": 63.94, "beta": 89.71, "gamma": 61.03}, "sites": [["Rh", "1a", 0, 0, 0], ["Ge", "1f", 0.5, 0, 0.5], ["F", "2i", 0.123, 0.1513, 0.2606], ["F", "2i", 0.2643, 0.1514, 0.7321], ["F", "2i", 0.4446, 0.4132, 0.2878]], "relaxed_in": "r²SCAN", "starting_structure": "a calculated one from the Alexandria database"}, "ground_state": {"method": "r²SCAN", "program": "dft", "energy_above_hull_meV_per_atom": 26}, "notes_on_the_results": {"notes": ["By their coarse meshes of k-points, the list's energies can be several meV off.", "The lowest orders that were compared lie within 1 meV per magnetic atom of each other, so in this method the crystal would order only below about 10 K, if at all, unless other pairs of spins couple more strongly.", "The magnetic order is undecided, since the lowest states are too close to rank with confidence. One of them has opposed spins and no net moment, and the values are for another.", "No state is clearly lower than this one, of those found from nine collinear starts. The list's distances and energies, per Rh, are from rougher runs with fewer k-points, on the structure relaxed from parallel spins. With the full k-points, and relaxed only where that promised a gain, the best other state lies 0.3 meV per Rh lower. That is so slight that parallel spins are shown by convention. The gap depends on the order: in r²SCAN and on the same k-points, another state, with opposed spins and no net moment, has a gap that is 0.18 eV wider. The list leaves out further states, from +0.2 up.", "Without a U, the gap in r²SCAN of a compound with moments on an open d shell can be several times too narrow.", "The ground state leaves out spin–orbit coupling, which is strong on Rh, and can change or remove the moments, and with them the order and any gap."]}}